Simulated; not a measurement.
{"formula": "HoPtAl", "space_group": "Pnma", "property": "surface energy and work function", "of": {"face": "(1 0 1)", "termination": "HoPt, with Ho at 0.29 Å beneath it as cut"}, "method": {"name": "r²SCAN on a slab", "program": "our DFT code", "known_error": "In our r²SCAN tests, work functions were 0.2 eV too low on average and up to 0.7 (37 faces of 16 crystals), and five elements' mean surface energies within 21% of measurement; compounds' are untested."}, "notes": ["The surface stress is rough: in our test on one face of a metal, it went from 0.8 to 1.9 N/m with the mesh and the thickness.", "The cut breaks 13.3 Ho–Al (3.24 to 3.26 Å), 13.3 Ho–Ho (3.57 to 3.58 Å), 13.3 Ho–Pt (2.83 to 3.05 Å) and 4.4 Pt–Al (2.61 Å) bonds per nm², for the two new faces together.", "The slab is bare and stoichiometric. A learned potential (PET-OMat) chose its cut and starting positions, from which r²SCAN relaxed it. A reconstruction may have been missed, and no other thickness was tried.", "The values leave out spin–orbit coupling.", "The remaining notes are on the crystal's structure and ground state.", "Ho is calculated as trivalent, with its 4f electrons held in the core, so their moment and levels are left out. Its PAW file is pslibrary's, regenerated with an added f projector that was set by agreement with VASP.", "The ground state's values with spin–orbit coupling are our DFT code's without it, plus the changes that VASP finds in r²SCAN, since our DFT code can't add it with our PAW files that hold 4f electrons in the core."], "caution": "The crystal's structure or ground state is in some doubt; see the notes after the results.", "structure": {"cell": {"a": 6.84, "b": 4.39, "c": 7.7}, "sites": [["Ho", "4c", 0.0294, 0.25, 0.181], ["Pt", "4c", 0.2714, 0.25, 0.8828], ["Al", "4c", 0.144, 0.25, 0.5634]], "relaxed_in": "r²SCAN", "starting_structure": "a calculated one from the Materials Project", "slab": {"atoms": 36, "thickness_A": 15.3, "surface_cell": {"a": 4.39, "b": 10.3, "gamma": 90.0}}}, "values": {"surface_energy_J_per_m2": 1.41, "work_function_eV": 3.19, "tensile_surface_stress_averaged_over_directions_N_per_m": 2.1, "outer_atoms_move_out_from_slab_middle_A": {"Pt": -0.27, "Ho": -0.08}}, "ground_state": {"method": "r²SCAN", "program": "our DFT code", "energy_above_hull_meV_per_atom": 0, "magnetic_order_without_4f_moments": "none"}, "notes_on_the_results": {"notes": ["The remaining notes are on the crystal's structure and ground state.", "Learned potentials relaxed some other structures of this formula and put them higher, and DFT didn't calculate them, so one may still be lower."]}, "run_times": {"this_property": ["The learned potential PET-OMat, first guess at the structure, which DFT may not use (12 atoms): 8 s on 4 vCPUs (Intel Xeon).", "The learned potential PET-OMat, screening and relaxations of candidate slabs, 3 runs (at most 112 atoms): from 40 s (1 face) to 4.0 min (13 faces) on 16 vCPUs (AMD EPYC), summing to 5.4 min.", "Our DFT code, r²SCAN relaxation in a fixed cell, 3 runs (cell with vacuum): from 23 s (24 atoms, 45 k-points, 4 steps) to 69 s (36 atoms, 36 k-points, 5 steps) on 16 vCPUs (AMD EPYC), summing to 2.2 min.", "Our DFT code, r²SCAN single point, 6 runs: from 17 s (12 atoms, 1,040 k-points) to 61 s (36 atoms, 78 k-points, cell with vacuum) on 16 vCPUs (AMD EPYC), summing to 3.3 min.", "Together these used 2.9 vCPU-hours.", "These runs were for 3 cuts of its faces together."]}}